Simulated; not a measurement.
{"formula": "CaMg14Hf", "space_group": "P4/mmm", "property": "orbital make-up of the electronic states", "method": {"name": "r²SCAN, with Löwdin's projections of the states", "program": "our DFT code", "known_error": "In our tests on 61 crystals, our DFT code and VASP agreed within 0.05 eV on a centre and 1 point on a share nine times in ten, but another choice of orbitals often changes a share by 10 to 60% of itself, and typically moves a centre by 0.1 eV, or by 0.3 for an early metal's d and 0.7 for a metal's p."}, "notes": ["Our DFT code projects the states on free atoms' orbitals, made orthogonal by Löwdin's method, and our own script averages over energy, so counts and shares are approximate.", "A shell's centre is the mean energy of the middle 80% of its filled states, over all its element's atoms, and its marks are the means around their 10% and 90% points. Its count includes its share of the bonds, so a formally empty shell has one too.", "Energies are from the Fermi level, and states are counted down to −17 eV. A shell may have gaps between its marks, so its centre is a mean and needn't be a level. Weight in a distant band can pull a mark far out, and the centre too.", "Densities of states are of both spins, and are converged to about 5%, except beside narrow peaks and in dips. Those at the Fermi level are averaged over about 0.1 eV, so beside a steep edge they take in its tail.", "The empty d shell of Ca is projected on for the shares, and not for the counts.", "The d shell of Ca is wide enough to take in part of the neighbours' states, so its weight at the Fermi level can be too high.", "These states are calculated without spin–orbit coupling, which would split Hf 5d."], "caution": "Some of these results are doubtful; see the notes after them.", "structure": {"cell": {"a": 6.718, "c": 8.238}, "sites": [["Ca", "1a", 0, 0, 0], ["Mg", "1b", 0, 0, 0.5], ["Mg", "1d", 0.5, 0.5, 0.5], ["Mg", "2e", 0, 0.5, 0.5], ["Mg", "2f", 0, 0.5, 0], ["Mg", "8r", 0.2615, 0.2615, 0.2581], ["Hf", "1c", 0.5, 0.5, 0]], "relaxed_in": "r²SCAN", "starting_structure": "a calculated one from the Alexandria database"}, "values": {"filled_shells": {"Hf 5d": {"electrons_per_atom": 4.0, "centre_eV": -1.16, "lower_mark_eV": -2.9, "upper_mark_eV": -0.2}}, "states_at_the_fermi_level_per_eV_per_atom": 0.48, "mean_states_per_eV_per_atom_in_ranges_from_the_fermi_level": {"−1.5 to 0 eV": 0.49, "−0.3 to 0 eV": 0.5, "0 to 0.3 eV": 0.49, "0 to 1.5 eV": 0.47}, "shares_at_the_fermi_level_percent": {"Hf 5d": 25, "Ca 3d": 10, "the rest": 65}, "states_at_the_fermi_level_per_eV_per_atom_of_its_element": {"Ca 3d": 0.75, "Hf 5d": 1.94}}, "ground_state": {"method": "r²SCAN", "program": "our DFT code", "energy_above_hull_meV_per_atom": 72, "magnetic_order": "none"}, "notes_on_the_results": {"notes": ["Within 1.5 eV of the Fermi level the density of states, per eV and atom and averaged over about 0.1 eV, is highest (0.61) at +0.30 eV. Within 1.5 eV of the Fermi level it is lowest (0.33) at +0.70 eV.", "The rest of the states lies in shells that aren't named, such as most elements' outer s, or in no orbital, as between the atoms. At the Fermi level it is so large that the named shells are a poor description. Most metals' empty p shells aren't projected on, so their neighbours' counts and shares take in part of that weight."]}, "run_times": {"this_property": ["Our DFT code, r²SCAN single point with density of states, 2 runs (16 atoms, 180 k-points, 800-point k-mesh for the density of states): 40 to 51 s each on 16 vCPUs (Intel Xeon).", "Of these, the runs added for the analysis of the shells (methods run: r²SCAN) used 14 vCPU-minutes.", "Of these, the runs added for the analysis of the Fermi level (methods run: r²SCAN) used 11 vCPU-minutes.", "A calculation may also rest on runs that weren't added for it."]}}